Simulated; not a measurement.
{"formula": "EuRhIn2", "space_group": "Cmcm", "property": "Mössbauer parameters", "of": {"nucleus": "151Eu"}, "method": {"name": "r²SCAN", "program": "dft", "known_error": "In our tests its isomer shifts missed 26 measured ones by 1.3 mm/s on average, of a range of 14."}, "notes": ["The parameters are for atoms at rest. Velocities are for the γ ray of 21.54 keV. The coupling is eQVzz, for the ground level's tabulated quadrupole moment Q of +903 mb (Stone, IAEA, INDC(NDS)-0833, 2021).", "The isomer shift is against EuF₃, from the density at the nucleus by a straight line that is fitted to the measured shifts of 26 sites. It spreads the shifts of Eu(II) about half as widely again as they are measured. For Eu(III) it has held only in oxides and a fluoride. Beside Cl and Br, r²SCAN left that ion partly divalent, and its shift 4 mm/s too low. We haven't compared this nucleus's calculated couplings with measured ones.", "Spin–orbit coupling is left out, which can move the gradients at and beside Eu and In. In our tests it moved some heavy elements' by next to nothing, and Bi's in Bi₂Se₃ by over half.", "The gradients are those of the magnetic state, whose order, uneven filling of the orbitals or slight distortion can give a site a gradient or an asymmetry that the structure's symmetry forbids.", "In a metal, Eu that is really trivalent or of intermediate valence can come out too nearly divalent, with a shift that is several mm/s too low.", "The remaining notes are on the crystal's structure and ground state.", "r²SCAN puts Eu's filled 4f levels too high, which narrows the gap of a compound of divalent Eu or closes it, and its volume can be 5% too small. It also binds trivalent Eu too weakly, by about 0.6 eV for each Eu atom beyond its usual error, in our test against measurement.", "r²SCAN can choose the wrong magnetic order in a metal."], "caution": "The crystal's structure or ground state is in some doubt; see the notes after the results.", "values": {"sites": {"Eu": {"isomer_shift_mm_per_s": -7.6, "quadrupole_coupling_mm_per_s": 11.96, "Vzz_1e21_V_per_m2": 9.51, "asymmetry": 0.78, "Vzz_axis": "along c"}}}, "structure": {"cell": {"a": 4.379, "b": 10.414, "c": 8.023}, "sites": [["Eu", "4c", 0, 0.0625, 0.25], ["Rh", "4c", 0, 0.7848, 0.25], ["In", "8f", 0, 0.3494, 0.052]], "relaxed_in": "r²SCAN", "starting_structure": "a calculated one from the Materials Project"}, "ground_state": {"method": "r²SCAN", "program": "dft", "energy_above_hull_meV_per_atom": 0, "magnetic_order": "ferromagnetic"}, "notes_on_the_results": {"notes": ["No hyperfine field is given, since in our tests at Eu and Gd its contact part was 3 to 8 times the whole measured field.", "The remaining notes are on the crystal's structure and ground state.", "Learned potentials relaxed some other structures of this formula and put them higher, and DFT didn't calculate them, so one may still be lower."]}, "run_times": {"this_property": ["r²SCAN single point with electric field gradients, 2 runs (8 atoms, spin-polarised): 75 s (1,024 k-points) and 2.1 min (2,240 k-points) on 16 vCPUs (AMD EPYC)."]}}